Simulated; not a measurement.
{"formula": "Ti10Ge3Si3", "space_group": "P-62m", "property": "orbital make-up of the electronic states", "method": {"name": "r²SCAN, with Löwdin's projections of the states", "program": "our DFT code", "known_error": "In our tests on 61 crystals, our DFT code and VASP agreed within 0.05 eV on a centre and 1 point on a share nine times in ten, but another choice of orbitals often changes a share by 10 to 60% of itself, and typically moves a centre by 0.1 eV, or by 0.3 for an early metal's d and 0.7 for a metal's p."}, "notes": ["Our DFT code projects the states on free atoms' orbitals, made orthogonal by Löwdin's method, and our own script averages over energy, so counts and shares are approximate.", "A shell's centre is the mean energy of the middle 80% of its filled states, over all its element's atoms, and its marks are the means around their 10% and 90% points. Its count includes its share of the bonds, so a formally empty shell has one too.", "Energies are from the Fermi level, and states are counted down to −17 eV. A shell may have gaps between its marks, so its centre is a mean and needn't be a level. Weight in a distant band can pull a mark far out, and the centre too.", "Densities of states are of both spins, and are converged to about 5%, except beside narrow peaks and in dips. Those at the Fermi level are averaged over about 0.1 eV, so beside a steep edge they take in its tail.", "The rest of the states lies in shells that aren't named, such as most elements' outer s, or in no orbital, as between the atoms. Most metals' empty p shells aren't projected on, so their neighbours' counts and shares take in part of that weight."], "values": {"filled_shells": {"Ti 3d": {"electrons_per_atom": 3.0, "centre_eV": -1.66, "lower_mark_eV": -4.8, "upper_mark_eV": -0.4}, "Ge 4s": {"electrons_per_atom": 1.4, "centre_eV": -9.26, "lower_mark_eV": -10.5, "upper_mark_eV": -6.0}, "Ge 4p": {"electrons_per_atom": 3.2, "centre_eV": -3.16, "lower_mark_eV": -5.5, "upper_mark_eV": -1.5}, "Si 3p": {"electrons_per_atom": 3.2, "centre_eV": -3.07, "lower_mark_eV": -5.3, "upper_mark_eV": -1.5}}, "states_at_the_fermi_level_per_eV_per_atom": 0.51, "mean_states_per_eV_per_atom_in_ranges_from_the_fermi_level": {"−1.5 to 0 eV": 0.74, "−0.3 to 0 eV": 0.54, "0 to 0.3 eV": 0.62, "0 to 1.5 eV": 0.82}, "shares_at_the_fermi_level_percent": {"Ti 3d": 91, "Ge 4p": 2, "Si 3p": 2, "the rest": 5}, "states_at_the_fermi_level_per_eV_per_atom_of_its_element": {"Ti 3d": 0.74, "Ge 4s": 0.003, "Ge 4p": 0.055, "Si 3p": 0.052}}, "structure": {"cell": {"a": 7.496, "c": 5.155}, "sites": [["Ti", "3f", 0.2503, 0, 0], ["Ti", "3g", 0.7486, 0, 0.5], ["Ti", "4h", "1/3", "2/3", 0.2534], ["Ge", "3f", 0.6083, 0, 0], ["Si", "3g", 0.389, 0, 0.5]], "relaxed_in": "r²SCAN", "starting_structure": "a calculated one from the Alexandria database"}, "ground_state": {"method": "r²SCAN", "program": "our DFT code", "energy_above_hull_meV_per_atom": 2, "magnetic_order": "none"}, "notes_on_the_results": {"notes": ["Within 1.5 eV of the Fermi level the density of states, per eV and atom and averaged over about 0.1 eV, is highest (1.41) at +0.55 eV. It stays above half of that from +0.28 to +0.72 eV. Within 1.5 eV of the Fermi level it is lowest (0.51) at −0.05 eV."]}, "run_times": {"this_property": ["Our DFT code, r²SCAN single point with density of states (16 atoms, 252 k-points, 1,300-point k-mesh for the density of states): 42 s on 16 vCPUs (AMD EPYC)."]}}